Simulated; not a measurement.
{"material": "amorphous SiO₂/largely crystalline HfO₂ with an oxide layer of 75% Lu and 25% Sc", "family": "dipole layers between amorphous silica and largely crystalline hafnia", "design": {"dopant": "Sc", "codopant": "Lu", "share": 75}, "added_cations_1e14_per_cm2": {"Lu": 5.44, "Sc": 1.81}, "method": "Learned potentials made this structure. NEP89 quenched the two films, and PET-MAD relaxed them, and then, with every mass set to 25 u, melted the middle of the stack at 5000 K, held it at 3200 K for 4.5 ps, cooled it to 1400 K in 9 ps and then to 100 K, and relaxed it. r²SCAN at 500 eV (PAW, Γ point, dipole correction) then relaxed it for up to 12 steps, towards 0.12 eV/Å. Atoms tagged 0 stayed where the potentials put them, and those tagged 2 moved as one body. The undoped stacks' and crystalline oxides' values were calculated beforehand in the DFT code, with the same PAW files. A threshold shift is the vacuum step of a blank, which is the same stack with a layer of HfO₂, less this stack's.", "check_against_measurements": "This method missed its check: for six elements, differences between mean shifts were 0.32 V off, where 0.25 was allowed and predicting no change gives 0.44. That supports a large change's direction, and not its size. The other quantities are unchecked. No measured shift was compared for Lu. Measured with Sc alone, in other stacks: −0.05 V for a whole film of its oxide, with fixed charge taken out (Adachi et al., ECS Transactions 11(4), 157, 2007).", "limits": "There is no silicon channel, gate metal or fixed charge, and the layer was put at the interface by hand. The potentials have no explicit long-range electrostatics. PET-MAD's energies favour large dipoles more than r²SCAN's do, so it probably exaggerates differences between layers. The slab's free faces can set its gap. The melt's height is fixed by an assumed volume for each oxide, which the added thickness mostly repeats.", "note": "This is one small glass. Its step scatters from glass to glass by 0.6 to 1.2 V, depending on the layer, so only the mean of many is a prediction. A state's shares are as the DFT code divides it among the atoms, and another division would give other shares.", "zero_of_the_shifts": "The blank only adds HfO₂ to HfO₂, which should shift nothing, yet its vacuum step lies 0.26 ± 0.05 V from that of the stack with no layer, for an unknown cause. So the zero of these shifts is unsure by about that much, and those from the blank were mostly more negative than the measured ones. This layer's mean shift is negative from the blank and positive from the stack with no layer, so the calculation doesn't show which way it moves a threshold.", "threshold_shift_of_all_cells_V": {"mean": -0.256, "standard_error": 0.078, "cells": 124, "mean_from_the_stack_with_no_layer": 0.012}, "r2SCAN": {"vacuum_step_hafnia_less_silica_eV": -2.362, "slab_gap_eV": 3.556, "highest_filled_state_shares": {"O": 0.92, "Si": 0.04, "Hf": 0.0, "Sc": 0.0, "Lu": 0.04}, "lowest_empty_state_shares": {"O": 0.4, "Si": 0.0, "Hf": 0.6, "Sc": 0.0, "Lu": 0.0}, "threshold_shift_V": 0.682, "largest_force_left_eV_per_angstrom": 0.618, "dopants": {"Lu": {"effective_coordination_number": 5.09, "oxygen_bond_angstrom": 2.188, "share_of_its_oxygens_on_Si": 0.3, "share_of_its_oxygens_on_Hf": 0.67}, "Sc": {"effective_coordination_number": 4.17, "oxygen_bond_angstrom": 2.047, "share_of_its_oxygens_on_Si": 0.56, "share_of_its_oxygens_on_Hf": 0.33}}, "Si_O_Si_bridges": 40, "oxygens_on_one_Si": 16, "O_O_bonds": 0}, "structure_from_the_learned_potentials": {"cell_angstrom": [10.5, 10.5, 29.0], "elements": "O O Si O O Si O Si Si O O O Si O O O O O O O O O O Si O O O O O Si Si O Si Si O O O O Si O O O O Si Si O Si Si Si O O Si Si O Si O O O Si O O O Si O Si O O Si O O O Si O O Hf O O O Hf O Hf O O O O O O Hf O O Hf O O O O O Hf O Hf O Hf O Hf O Hf Hf O Hf Hf Hf O Hf O O Hf O O Hf O Hf O Hf O O O O O O O O Hf Hf O Hf O O O O Hf O Hf O O O Sc O Lu O O Sc O Lu Lu O O O Lu O O Lu Lu O O O", "tags": "10111001000001111011110001100110010111100010001010000010110100100001101012122121121112211211112112221122221222212121212211221221111211122221121211111111111111111111", "positions_angstrom": [[6.82, 7.595, 11.511], [4.267, 9.809, 8.794], [5.26, 3.33, 14.942], [0.396, 4.076, 20.086], [9.823, 3.407, 13.378], [1.011, 0.326, 6.747], [6.202, 9.382, 6.874], [7.918, 0.3, 12.187], [4.406, 6.244, 7.216], [1.91, 1.123, 5.645], [3.037, 5.492, 7.606], [6.726, 3.792, 5.186], [10.164, 8.204, 6.634], [1.094, 6.719, 10.052], [5.969, 9.699, 17.849], [5.096, 5.717, 12.111], [0.924, 2.823, 11.41], [7.624, 4.59, 7.604], [2.333, 9.327, 10.585], [8.995, 0.232, 13.418], [3.961, 0.519, 13.826], [2.765, 1.374, 10.025], [8.337, 10.475, 7.864], [10.288, 6.881, 9.176], [7.386, 8.302, 8.913], [1.903, 3.86, 9.325], [8.248, 9.716, 11.007], [5.408, 3.419, 7.468], [9.9, 5.67, 8.17], [5.598, 0.638, 13.932], [5.937, 6.966, 12.787], [10.489, 1.35, 7.452], [3.357, 1.663, 6.172], [2.314, 2.859, 10.525], [8.288, 2.269, 6.532], [3.434, 3.661, 11.415], [9.01, 8.702, 15.693], [4.19, 3.946, 13.869], [7.843, 8.246, 10.442], [9.252, 4.658, 5.682], [2.946, 2.609, 7.453], [0.332, 9.541, 6.021], [6.396, 0.004, 12.683], [2.288, 4.052, 7.781], [7.985, 3.82, 6.214], [8.599, 2.178, 9.168], [7.911, 2.908, 10.398], [4.647, 9.438, 7.253], [2.778, 10.304, 9.401], [0.233, 6.815, 5.999], [1.908, 10.267, 7.971], [6.268, 4.406, 8.457], [8.918, 1.454, 7.771], [4.84, 5.424, 5.85], [3.708, 6.884, 17.82], [10.433, 8.205, 8.248], [7.216, 6.425, 13.682], [6.577, 3.714, 9.894], [7.622, 9.087, 7.528], [9.072, 7.148, 10.353], [4.16, 0.255, 6.4], [5.475, 5.844, 8.424], [10.245, 3.834, 11.885], [4.175, 7.852, 7.006], [10.364, 5.351, 6.638], [8.543, 8.26, 6.475], [1.026, 4.237, 6.78], [3.818, 4.803, 12.54], [4.923, 7.942, 13.559], [4.233, 2.712, 5.256], [7.774, 1.801, 11.555], [5.255, 3.833, 5.871], [9.762, 6.203, 14.571], [6.732, 0.68, 23.754], [7.54, 9.829, 16.444], [6.735, 4.179, 23.764], [1.48, 0.678, 23.754], [8.553, 1.836, 19.123], [2.776, 9.42, 23.385], [5.891, 0.675, 20.123], [6.796, 6.092, 19.53], [9.502, 2.428, 21.995], [1.83, 8.584, 14.124], [5.528, 4.28, 20.154], [3.061, 2.523, 18.143], [9.173, 7.68, 23.806], [6.78, 5.926, 21.802], [6.862, 2.599, 19.733], [3.124, 10.499, 16.361], [6.776, 9.43, 21.797], [1.556, 5.768, 19.619], [1.391, 3.086, 15.122], [7.923, 6.58, 17.674], [8.411, 9.538, 18.412], [6.781, 2.436, 21.8], [2.9, 7.645, 19.083], [4.239, 4.087, 18.514], [1.528, 5.924, 21.802], [2.778, 2.424, 23.388], [6.732, 7.681, 23.755], [6.752, 9.329, 19.692], [5.604, 7.767, 20.153], [8.028, 9.426, 23.38], [4.248, 9.422, 21.995], [0.114, 0.678, 22.28], [8.029, 2.426, 23.384], [8.746, 0.876, 16.516], [8.029, 5.926, 23.387], [2.777, 5.921, 23.389], [0.114, 7.676, 22.281], [3.922, 7.674, 23.812], [2.637, 1.456, 15.13], [3.926, 4.172, 23.814], [6.129, 2.169, 14.147], [5.363, 7.674, 22.284], [0.435, 7.605, 20.157], [4.251, 5.924, 22.001], [10.404, 9.3, 14.307], [1.48, 7.673, 23.757], [0.117, 4.177, 22.285], [2.942, 0.401, 19.498], [1.772, 9.326, 19.69], [9.173, 0.674, 23.805], [9.5, 9.428, 21.989], [8.155, 7.601, 19.993], [3.921, 0.668, 23.807], [1.531, 2.434, 21.801], [9.128, 3.907, 16.209], [2.877, 4.173, 20.0], [0.42, 0.6, 20.127], [9.854, 0.604, 18.295], [5.368, 4.176, 22.288], [2.767, 5.51, 17.808], [1.778, 2.331, 19.643], [3.792, 7.697, 16.481], [4.253, 2.426, 22.001], [1.527, 9.425, 21.798], [9.176, 4.175, 23.808], [5.362, 0.674, 22.282], [5.669, 2.608, 18.172], [9.511, 7.662, 18.526], [1.484, 4.176, 23.762], [0.072, 5.935, 18.225], [9.501, 5.927, 21.998], [9.102, 6.595, 12.729], [0.452, 9.286, 18.16], [0.938, 4.985, 14.248], [6.155, 4.423, 15.655], [2.578, 5.779, 12.946], [3.664, 8.862, 14.89], [7.909, 4.394, 19.432], [4.409, 0.802, 17.87], [9.595, 3.95, 18.258], [0.483, 2.234, 18.017], [4.265, 2.47, 15.914], [8.95, 4.021, 10.934], [9.833, 2.188, 15.05], [0.17, 5.375, 12.196], [0.765, 0.531, 14.891], [7.925, 5.597, 15.679], [1.71, 7.699, 11.776], [6.008, 10.247, 15.238], [5.115, 6.073, 18.225], [10.212, 8.232, 12.613]]}, "structure_after_r2SCAN": {"cell_angstrom": [10.5, 10.5, 29.0], "elements": "O O Si O O Si O Si Si O O O Si O O O O O O O O O O Si O O O O O Si Si O Si Si O O O O Si O O O O Si Si O Si Si Si O O Si Si O Si O O O Si O O O Si O Si O O Si O O O Si O O Hf O O O Hf O Hf O O O O O O Hf O O Hf O O O O O Hf O Hf O Hf O Hf O Hf Hf O Hf Hf Hf O Hf O O Hf O O Hf O Hf O Hf O O O O O O O O Hf Hf O Hf O O O O Hf O Hf O O O Sc O Lu O O Sc O Lu Lu O O O Lu O O Lu Lu O O O", "tags": "10111001000001111011110001100110010111100010001010000010110100100001101012122121121112211211112112221122221222212121212211221221111211122221121211111111111111111111", "positions_angstrom": [[6.913, 7.585, 11.528], [4.267, 9.809, 8.794], [5.353, 3.325, 14.826], [0.756, 3.391, 19.798], [9.877, 3.291, 13.289], [1.011, 0.326, 6.747], [6.202, 9.382, 6.874], [7.979, 0.26, 12.153], [4.406, 6.244, 7.216], [1.91, 1.123, 5.645], [3.037, 5.492, 7.606], [6.726, 3.792, 5.186], [10.164, 8.204, 6.634], [1.124, 6.675, 9.985], [6.254, 8.842, 17.6], [5.153, 5.702, 11.846], [0.918, 2.691, 11.312], [7.624, 4.59, 7.604], [2.357, 9.286, 10.563], [9.191, 0.204, 13.264], [4.057, 0.511, 13.945], [2.8, 1.328, 9.996], [8.337, 10.475, 7.864], [10.288, 6.881, 9.176], [7.386, 8.302, 8.913], [1.927, 3.852, 9.329], [8.29, 9.697, 10.964], [5.408, 3.419, 7.468], [9.9, 5.67, 8.17], [5.692, 0.58, 14.019], [6.057, 6.793, 12.694], [10.489, 1.35, 7.452], [3.357, 1.663, 6.172], [2.332, 2.794, 10.478], [8.288, 2.269, 6.532], [3.474, 3.551, 11.379], [8.949, 8.327, 15.128], [4.459, 4.064, 13.725], [7.888, 8.222, 10.423], [9.252, 4.658, 5.682], [2.946, 2.609, 7.453], [0.332, 9.541, 6.021], [6.542, -0.109, 12.827], [2.288, 4.052, 7.781], [7.985, 3.82, 6.214], [8.599, 2.178, 9.168], [7.875, 2.876, 10.391], [4.647, 9.438, 7.253], [2.783, 10.275, 9.384], [0.233, 6.815, 5.999], [1.908, 10.267, 7.971], [6.268, 4.406, 8.457], [8.918, 1.454, 7.771], [4.84, 5.424, 5.85], [4.005, 6.252, 17.544], [10.433, 8.205, 8.248], [7.305, 6.066, 13.5], [6.552, 3.691, 9.891], [7.622, 9.087, 7.528], [9.082, 7.094, 10.326], [4.16, 0.255, 6.4], [5.475, 5.844, 8.424], [10.27, 3.723, 11.796], [4.175, 7.852, 7.006], [10.364, 5.351, 6.638], [8.543, 8.26, 6.475], [1.026, 4.237, 6.78], [3.936, 4.763, 12.375], [5.113, 7.752, 13.567], [4.233, 2.712, 5.256], [7.72, 1.747, 11.533], [5.255, 3.833, 5.871], [9.936, 5.93, 14.454], [7.101, -0.011, 23.437], [7.724, 9.39, 16.208], [7.104, 3.488, 23.447], [1.85, -0.013, 23.437], [8.93, 1.217, 18.841], [3.145, 8.729, 23.068], [6.246, -0.019, 19.792], [7.078, 5.406, 19.223], [9.871, 1.737, 21.678], [1.895, 8.296, 14.01], [5.84, 3.562, 19.755], [3.404, 1.707, 17.836], [9.542, 6.989, 23.489], [7.149, 5.235, 21.485], [7.186, 1.944, 19.399], [3.373, 10.004, 16.301], [7.146, 8.739, 21.48], [1.926, 5.089, 19.279], [1.516, 2.831, 14.961], [8.21, 6.004, 17.459], [8.733, 8.921, 18.079], [7.15, 1.745, 21.483], [3.204, 6.956, 18.846], [4.587, 3.353, 17.91], [1.898, 5.233, 21.485], [3.148, 1.733, 23.071], [7.102, 6.99, 23.438], [7.127, 8.606, 19.401], [5.944, 7.08, 19.879], [8.397, 8.735, 23.063], [4.618, 8.731, 21.678], [0.484, -0.013, 21.963], [8.398, 1.735, 23.067], [9.062, 0.342, 16.257], [8.398, 5.236, 23.07], [3.146, 5.231, 23.072], [0.483, 6.986, 21.964], [4.291, 6.983, 23.495], [2.754, 1.224, 15.396], [4.296, 3.481, 23.497], [6.196, 2.12, 14.118], [5.732, 6.983, 21.967], [0.768, 6.948, 19.866], [4.62, 5.233, 21.684], [10.512, 9.115, 14.102], [1.849, 6.983, 23.44], [0.486, 3.486, 21.968], [3.306, -0.323, 19.341], [2.078, 8.66, 19.384], [9.542, -0.017, 23.488], [9.869, 8.737, 21.672], [8.493, 6.949, 19.753], [4.29, -0.022, 23.49], [1.9, 1.743, 21.484], [9.221, 3.423, 16.034], [3.228, 3.488, 19.504], [0.753, -0.065, 19.799], [10.196, -0.019, 17.952], [5.737, 3.485, 21.971], [3.058, 4.899, 17.421], [2.12, 1.687, 19.338], [4.003, 7.177, 16.275], [4.622, 1.736, 21.684], [1.896, 8.734, 21.481], [9.545, 3.484, 23.491], [5.731, -0.017, 21.965], [6.037, 1.828, 17.802], [9.843, 7.018, 18.302], [1.853, 3.486, 23.446], [0.383, 5.287, 17.954], [9.87, 5.236, 21.681], [9.207, 6.416, 12.63], [0.752, 8.618, 17.834], [1.127, 4.766, 14.106], [6.255, 4.249, 15.735], [2.693, 5.702, 12.815], [3.701, 8.504, 14.835], [8.245, 3.739, 19.172], [4.817, -0.013, 17.801], [9.91, 3.299, 17.998], [0.86, 1.6, 17.666], [4.265, 2.671, 15.845], [8.917, 3.986, 10.942], [10.003, 1.863, 14.796], [0.288, 5.233, 12.074], [1.002, 0.246, 14.863], [8.15, 5.17, 15.475], [1.829, 7.58, 11.687], [6.125, 10.292, 15.382], [5.38, 5.451, 17.982], [10.306, 8.086, 12.444]]}, "run_times": ["melt and quench of 2 cells with the learned potential PET-MAD, 64 runs (164 atoms): 2,024 to 5,140 s each on 4 vCPUs (AMD EPYC, Intel Xeon).", "r²SCAN relaxation, 128 runs (164 atoms): 130 to 1,020 s each on 16 vCPUs (AMD EPYC, Intel Xeon).", "HSE06 single point, 4 runs (164 atoms): 425 to 596 s each on 16 vCPUs (AMD EPYC)."]}